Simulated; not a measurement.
{"formula": "CoGa4", "space_group": "R-3m", "property": "plasma frequency and Fermi velocity", "method": {"name": "r²SCAN", "program": "The DFT code and BoltzTraP2 26.3.1", "known_error": "In our tests on 28 metals, its plasma frequencies missed the measured ones by 13% in the median and were mostly too high, most of all in the magnets Fe and FeSn, at 1.7 and 2.6 times the measured."}, "notes": ["BoltzTraP2 interpolated the bands from 290 irreducible k-points. The sums over the Fermi surface are at 300 K, without spin–orbit coupling. The plasma frequency is Drude's, unscreened. All electrons are taken to have one mean free path λ, which isn't calculated. Correlations that make electrons heavier are left out.", "The remaining notes are on the crystal's structure and ground state.", "r²SCAN puts the magnetic metals Cr, Fe and Co too low in energy beside many of their compounds, so one that has been made can seem unstable, most of all where that element is among its competing phases."], "structure": {"cell": {"a": 3.916, "c": 18.695}, "sites": [["Co", "3a", 0, 0, 0], ["Ga", "6c", 0, 0, 0.1285], ["Ga", "6c", 0, 0, 0.3743]], "relaxed_in": "r²SCAN", "starting_structure": "a calculated one from the Alexandria database"}, "values": {"plasma_frequency_eV": 6.08, "rms_fermi_velocity_1e5_m_per_s": 8.32, "resistivity_times_mean_free_path_1e-16_ohm_m2": 11.3, "lowest_plasma_frequency_eV": 3.44, "highest_plasma_frequency_eV": 7.03, "resistivity_times_mean_free_path_along_best_axis_1e-16_ohm_m2": 8.55, "resistivity_times_mean_free_path_along_worst_axis_1e-16_ohm_m2": 32.2}, "ground_state": {"method": "r²SCAN", "program": "dft", "energy_above_hull_meV_per_atom": 82, "magnetic_order": "none"}, "notes_on_the_results": {"notes": ["The plasma frequency is 7.03 eV in the ab plane and 3.44 along c, with a root mean square of 6.08. On their own k-mesh, these sums have 0.34 states per eV and atom at the Fermi level.", "The resistivity times λ is 8.55 × 10⁻¹⁶ Ω m² in the ab plane and 32.2 along c, with a harmonic mean of 11.3.", "The remaining notes are on the crystal's structure and ground state.", "Another structure of this formula, one built by analogy with a form of MnGa₄, in space group Im-3m, lies 13 meV per atom below the crystal."]}, "run_times": {"this_property": ["r²SCAN single point with band energies, 3 runs (5 atoms, 500 k-points): from 11 s (bands at 98 k-points) to 15 s (bands at 320 k-points) on 4 vCPUs (AMD EPYC), summing to 40 s.", "BoltzTraP2, band interpolation and Boltzmann transport, 2 runs (5 atoms, 4 bands): 11 s (290 irreducible k-points) and 12 s (98 irreducible k-points) on 4 vCPUs (AMD EPYC).", "Together these used 4.2 vCPU-minutes."]}}